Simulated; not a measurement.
{"formula": "Y2Fe3Ni", "space_group": "R-3m", "property": "Bader charges", "method": {"name": "r²SCAN, with Bader's analysis of the density", "program": "our DFT code", "known_error": "In our tests on over 100 crystals, our DFT code's and VASP's mean charges of an element differed by 0.01 e in the median, and by about 0.3 e at most, in perchlorates, where our DFT code's match a calculation with all the electrons."}, "notes": ["A Bader charge is not an oxidation state: in a salt it's usually smaller, and in an alloy it also counts how the atoms share the space.", "Our own script averages the atoms' charges, and gives any maximum of the density on a bond between two like atoms of a non-metal or metalloid to those atoms.", "Electrons between the atoms, as in an electride, count as an atom's unless the density has a maximum there.", "The remaining notes are on the crystal's structure and ground state.", "r²SCAN puts the magnetic metals Cr, Fe and Co too low in energy beside many of their compounds, so one that has been made can seem unstable, most of all where that element is among its competing phases.", "r²SCAN can give a metal moments that are too large, or that the real one lacks, and can choose the wrong order."], "values": {"mean_charges_e": {"Y": 1.43, "Fe": -0.6, "Ni": -1.06}, "mean_basin_volumes_Å3": {"Y": 15.1, "Fe": 16.9, "Ni": 17.7}}, "structure": {"cell": {"a": 5.151, "c": 12.874}, "sites": [["Y", "6c", 0, 0, 0.3753], ["Fe", "9d", 0.5, 0, 0.5], ["Ni", "3a", 0, 0, 0]], "relaxed_in": "r²SCAN", "starting_structure": "a guess, made by putting other elements into another crystal's structure, and relaxing or resizing it with learned potentials"}, "ground_state": {"method": "r²SCAN", "program": "our DFT code", "energy_above_hull_meV_per_atom": 80, "magnetic_order": "ferromagnetic"}, "run_times": {"this_property": ["Our DFT code, r²SCAN single point with Bader charges (6 atoms, 1,024 k-points, spin-polarised): 55 s on 4 vCPUs (AMD EPYC)."]}}